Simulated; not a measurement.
{"guest": "H", "face": "Pd(111)", "about": "H on the face and between the atoms under it. That bears on whether it gathers at the face of a growing film of Pd, or is buried in it.", "coverage": "6 H atoms in the cell, or 10.1 on each nm². One goes under the face while the others stay on their sites.", "method": "Plane-wave PAW DFT in VASP 6.6.1, with its usual datasets at 450 eV. rev-vdW-DF2 made the structures, from the proposals of the learned potential PET-MAD. RPBE, BEEF-vdW and r²SCAN+rVV10 are single points on those, with all lengths scaled to each one's own lattice. The face is an ideal one, in a small cell with no other defect, and energies are electronic unless they say otherwise. The slab is Pd54, 11.3 Å thick with its lowest 18 atoms held, in a cell of 0.60 nm² by 24.8 Å. Its k-mesh is 3×3 for structures and 4×4 shifted for energies, which are extrapolated from a Gaussian smearing of 0.2 eV, and have a dipole correction. The slab's runs have no spin, and each state was tested for a magnet from one start in rev-vdW-DF2. Against rev-vdW-DF2's, lengths are +1.8% in RPBE, +1.8% in BEEF-vdW, -0.3% in r²SCAN+rVV10. A depth is measured from the surface that a ball of radius 4 Å traces as it rolls over the film's nuclei. An atom is on the face where that is negative, shallow down to 2.15 Å, and deep from there to 4.3 Å.", "search": "PET-MAD relaxed 64 layers on the lone atom's sites, and DFT 3 of them. The layer is the lowest whose atoms all stay apart and on the face. The atom that goes under is PET-MAD's most weakly bound, among those whose removal moves no other by over 0.9 Å, if there are any. PET-MAD relaxed 480 starts of that atom, on the face and under it, and found 30 minima that leave the other atoms on their sites. DFT relaxed the lowest few of each zone. A zone's state is the lowest that ended there. Any structure in which whole planes of the film had slid was set aside, even if lower, since these values are for the unfaulted film. PET-MAD then tried 87 bands between near minima, and 48 pushes of the atom. A top is the highest saddle that DFT converged on the lowest route that was found between two states, and was followed down on both sides. A route may begin at any site on the face whose depth is less than −0.8 Å, since moves along the face are taken to be easier. A lower state or route may exist, and a hop this near the face needn't have the bulk's barrier.", "known_errors": ["Our check against measurements, mostly quoted ones, had only lone atoms in pure metals, with no halogen and only two on a lattice site. It added the interstitials' zero-point energies. For the deepest H's energy against the enthalpy of solution in the bulk, in 14 cases (H), rev-vdW-DF2 was off by a mean 0.11 eV (24% of their mean size), and by 21% in the changes between them, which met our mark. The first figure is 42% in RPBE, 52% in BEEF-vdW and 23% in r²SCAN+rVV10. For the face's state against the deepest, beside the enthalpy of segregation, in 15 cases (C, S, Si and H), rev-vdW-DF2 was off by a mean 0.29 eV (23% of their mean size), and by 56% in the changes between them, which missed our mark. The first figure is 25% in RPBE, 25% in BEEF-vdW and 30% in r²SCAN+rVV10. Those on a lattice site were off by 0.70 eV (50%) and 0.75 eV (79%), against measurements that we had marked beforehand as weak.", "For the barriers against measured ones, most of which are of diffusion in the bulk and were set beside the inner hop's, in 15 cases (C, H, N and O), rev-vdW-DF2 was off by a mean 0.24 eV (18% of their mean size), and by 34% in the changes between them, which missed our mark. The first figure is 17% in RPBE, 19% in BEEF-vdW and 19% in r²SCAN+rVV10.", "In random samples, the differences between a case's states and tops moved by a mean 0.01 eV (1% of their mean size) and at most 0.10 eV, in 174 cases, with two more k-points each way in rev-vdW-DF2. Lone atoms' formation energies then moved by a mean 0.01 eV (1% of their mean size) and at most 0.14 eV, in 171 cases. The Bader charges' grid wasn't tested.", "Our DFT code, a second code with its own datasets, differed on the energies between states and tops by a mean 0.02 eV (1% of their mean size) and at most 0.14 eV, in 122 cases, and in r²SCAN+rVV10 by a mean 0.02 eV (1% of their mean size) and at most 0.15 eV, in 122 cases. It didn't repeat the formation energies.", "On lattice sites, a larger slab moved those differences in rev-vdW-DF2 by a mean 0.11 eV (13% of their mean size) and at most 0.53 eV, in 18 cases, and the formation energies by a mean 0.09 eV (5% of their mean size) and at most 0.59 eV, in 20 cases.", "Between the atoms, a larger slab moved those differences in rev-vdW-DF2 by a mean 0.08 eV (4% of their mean size) and at most 0.37 eV, in 9 cases, and the formation energies by a mean 0.05 eV (4% of their mean size) and at most 0.20 eV, in 9 cases.", "With three times the starts, on the same potential, 1 of 119 states and 1 of 15 tops were new or over 0.05 eV lower."], "states": {"on the face": {"mean_formation_energy_eV": {"from": "½ H2, in the gas", "rev-vdW-DF2": -0.54, "RPBE": -0.39, "BEEF-vdW": -0.31, "r²SCAN+rVV10": -0.65, "range": "0.34 eV, 72% of their mean size", "signs": "agree"}, "in_rev-vdW-DF2": {"depth_Å": -1.16, "height_over_the_clean_face's_outermost_atoms_Å": 0.9, "nearest_neighbours_Å": {"Pd": [1.81, 1.81, 1.81]}, "nearest_other_guest_Å": 2.76, "bader_charge_e": -0.06, "largest_move_of_a_film_atom_Å": 0.06, "strain_energy_of_the_film_without_its_guests_on_the_structures_mesh_eV": 0.06, "wavenumbers_cm-1": "849 857 1014", "it_and_its_neighbours_Å": "H 0.00 0.00 0.90; Pd -1.38 0.81 0.06; Pd -0.01 -1.60 0.06; Pd 1.40 0.79 0.06; H -4.14 -2.39 0.90; H -4.14 2.39 0.90; H 1.38 2.39 0.90; H -2.76 0.00 0.90; H 1.38 -2.39 0.90"}}, "shallow": {"energy_over_that_on_the_face_eV": {"rev-vdW-DF2": 0.39, "RPBE": 0.33, "BEEF-vdW": 0.31, "r²SCAN+rVV10": 0.42, "range": "0.11 eV, 30% of their mean size", "signs": "agree"}, "in_rev-vdW-DF2": {"depth_Å": 0.59, "height_over_the_clean_face's_outermost_atoms_Å": -0.84, "nearest_neighbours_Å": {"Pd": [1.85, 1.85, 1.86, 2.14, 2.14, 2.15]}, "nearest_other_guest_Å": 3.27, "bader_charge_e": -0.01, "largest_move_of_a_film_atom_Å": 0.09, "strain_energy_of_the_film_without_its_guests_on_the_structures_mesh_eV": 0.09, "wavenumbers_cm-1": "470 618 632", "it_and_its_neighbours_Å": "H 0.00 0.00 -0.84; Pd -0.03 -1.61 0.08; Pd 1.40 0.79 0.08; Pd -1.39 0.83 0.08; Pd 1.39 -0.80 -2.25; Pd -1.40 -0.80 -2.25; Pd 0.00 1.61 -2.25; H 4.13 -2.39 0.90; H 4.14 2.40 0.91; H 1.37 2.42 0.91; H -2.78 0.00 0.91; H 1.39 -2.39 0.91"}}, "deep": {"energy_over_that_on_the_face_eV": {"rev-vdW-DF2": 0.45, "RPBE": 0.4, "BEEF-vdW": 0.38, "r²SCAN+rVV10": 0.49, "range": "0.11 eV, 26% of their mean size", "signs": "agree"}, "in_rev-vdW-DF2": {"depth_Å": 3.24, "height_over_the_clean_face's_outermost_atoms_Å": -3.3, "nearest_neighbours_Å": {"Pd": [1.93, 1.94, 1.96, 2.0, 2.02, 2.04]}, "nearest_other_guest_Å": 4.5, "bader_charge_e": -0.01, "largest_move_of_a_film_atom_Å": 0.1, "strain_energy_of_the_film_without_its_guests_on_the_structures_mesh_eV": 0.11, "wavenumbers_cm-1": "329 337 341", "it_and_its_neighbours_Å": "H 0.00 0.00 -3.30; Pd -0.02 -1.60 -2.21; Pd 1.38 0.83 -2.22; Pd -1.41 0.83 -2.21; Pd 1.38 -0.79 -4.51; Pd -1.41 -0.79 -4.52; Pd -0.01 1.63 -4.52; H -1.40 -0.78 0.91; H 2.75 -3.17 0.93; H -0.01 -3.20 0.90; H 0.00 1.64 0.91; H 4.11 -0.77 0.91"}}}, "barriers": {"rates": "By transition-state theory for one atom, at kT/h over the highest in free energy of the top and the two states, with no tunnelling or count of equivalent paths. Only that atom vibrates, harmonically and as in rev-vdW-DF2, with modes under 50 cm⁻¹ raised to that. At a top it has the two modes across its own motion.", "°C": [200, 300, 400], "from the face to the shallow state": {"route": "PET-MAD's route has 1 saddle.", "inward": {"barrier_eV": {"rev-vdW-DF2": 0.45, "RPBE": 0.35, "BEEF-vdW": 0.34, "r²SCAN+rVV10": 0.45, "range": "0.11 eV, 28% of their mean size"}, "rev-vdW-DF2_zero_point_change_to_the_top_eV": 0.01, "rev-vdW-DF2_prefactor_at_300_°C_per_s": "9.1e+12", "log10_rate_constant_per_s": {"rev-vdW-DF2": [8.1, 8.9, 9.6], "RPBE": [9.1, 9.8, 10.3], "BEEF-vdW": [9.2, 9.9, 10.4], "r²SCAN+rVV10": [8.1, 8.9, 9.6], "range": [1.1, 1.0, 0.8]}}, "outward": {"barrier_eV": {"rev-vdW-DF2": 0.06, "RPBE": 0.02, "BEEF-vdW": 0.03, "r²SCAN+rVV10": 0.03, "range": "0.04 eV, of values near zero"}, "rev-vdW-DF2_zero_point_change_to_the_top_eV": 0.07, "rev-vdW-DF2_prefactor_at_300_°C_per_s": "5.5e+12", "log10_rate_constant_per_s": {"rev-vdW-DF2": [11.4, 11.6, 11.8], "RPBE": [11.8, 11.9, 12.0], "BEEF-vdW": [11.7, 11.9, 12.0], "r²SCAN+rVV10": [11.7, 11.8, 12.0], "range": [0.4, 0.3, 0.2]}}, "top_in_rev-vdW-DF2": {"depth_Å": -0.12, "height_over_the_clean_face's_outermost_atoms_Å": -0.16, "nearest_neighbours_Å": {"Pd": [1.69, 1.7, 1.7]}, "nearest_other_guest_Å": 2.99, "bader_charge_e": -0.04, "largest_move_of_a_film_atom_Å": 0.12, "strain_energy_of_the_film_without_its_guests_on_the_structures_mesh_eV": 0.15, "wavenumbers_cm-1": "1425 1436", "it_and_its_neighbours_Å": "H 0.00 0.00 -0.16; Pd -1.44 0.86 0.08; Pd 1.47 0.82 0.08; Pd -0.02 -1.68 0.08; H -4.15 -2.39 0.90; H -4.15 2.39 0.90; H 1.37 2.42 0.92; H -2.79 -0.02 0.92; H 1.41 -2.40 0.92"}, "minima_on_its_two_sides_in_rev-vdW-DF2": {"outer": {"is": "on the face", "depth_Å": -1.16, "eV_against_the_top_on_the_structures_mesh": -0.44}, "inner": {"is": "shallow", "depth_Å": 0.56, "eV_against_the_top_on_the_structures_mesh": -0.06}}}, "from the shallow state to the deep state": {"route": "PET-MAD's route has 4 saddles, of which DFT tried the highest 4. DFT tried the tops of 3 routes.", "inward": {"barrier_eV": {"rev-vdW-DF2": 0.24, "RPBE": 0.19, "BEEF-vdW": 0.18, "r²SCAN+rVV10": 0.21, "range": "0.06 eV, 29% of their mean size"}, "rev-vdW-DF2_zero_point_change_to_the_top_eV": 0.07, "rev-vdW-DF2_prefactor_at_300_°C_per_s": "5.5e+12", "log10_rate_constant_per_s": {"rev-vdW-DF2": [9.5, 10.1, 10.4], "RPBE": [10.0, 10.5, 10.8], "BEEF-vdW": [10.2, 10.6, 10.9], "r²SCAN+rVV10": [9.8, 10.3, 10.6], "range": [0.7, 0.5, 0.5]}}, "outward": {"barrier_eV": {"rev-vdW-DF2": 0.17, "RPBE": 0.12, "BEEF-vdW": 0.11, "r²SCAN+rVV10": 0.14, "range": "0.06 eV, 44% of their mean size"}, "rev-vdW-DF2_zero_point_change_to_the_top_eV": 0.11, "rev-vdW-DF2_prefactor_at_300_°C_per_s": "2.3e+12", "log10_rate_constant_per_s": {"rev-vdW-DF2": [9.4, 9.9, 10.2], "RPBE": [10.0, 10.3, 10.6], "BEEF-vdW": [10.1, 10.4, 10.7], "r²SCAN+rVV10": [9.8, 10.2, 10.5], "range": [0.7, 0.5, 0.5]}}, "top_in_rev-vdW-DF2": {"depth_Å": 1.93, "height_over_the_clean_face's_outermost_atoms_Å": -2.18, "nearest_neighbours_Å": {"Pd": [1.69, 1.7, 1.7]}, "nearest_other_guest_Å": 4.12, "bader_charge_e": -0.02, "largest_move_of_a_film_atom_Å": 0.11, "strain_energy_of_the_film_without_its_guests_on_the_structures_mesh_eV": 0.25, "wavenumbers_cm-1": "1393 1396", "it_and_its_neighbours_Å": "H 0.00 0.00 -2.18; Pd 0.00 1.69 -2.23; Pd -1.47 -0.85 -2.23; Pd 1.47 -0.85 -2.23; H -2.76 0.01 0.91; H 1.37 -2.40 0.92; H -1.37 -2.43 0.90; H -1.37 2.40 0.90; H 2.74 0.03 0.90"}, "minima_on_its_two_sides_in_rev-vdW-DF2": {"outer": {"is": "shallow", "depth_Å": 0.83, "eV_against_the_top_on_the_structures_mesh": -0.2}, "inner": {"is": "deep", "depth_Å": 2.56, "eV_against_the_top_on_the_structures_mesh": -0.13}}}}, "run_times": ["rev-vdW-DF2 single points on a crystal at several volumes in VASP (1 atoms): 374 s on 16 vCPUs (AMD EPYC).", "RPBE single points on a crystal at several volumes in VASP (1 atoms): 25 s on 16 vCPUs (AMD EPYC).", "BEEF-vdW single points on a crystal at several volumes in VASP (1 atoms): 225 s on 16 vCPUs (Intel Xeon).", "r²SCAN+rVV10 single points on a crystal at several volumes in VASP (1 atoms): 84 s on 16 vCPUs (AMD EPYC).", "a search with the learned potential PET-MAD, 9 runs (54 to 60 atoms): 14 to 2,854 s each on 16 vCPUs (AMD EPYC, Intel Xeon).", "rev-vdW-DF2 relaxation of a slab in VASP, with the learned potential PET-MAD choosing the steps, 15 runs (54 to 60 atoms): 491 to 914 s each on 16 vCPUs (AMD EPYC, Intel Xeon).", "rev-vdW-DF2 single point on a slab in VASP, with Bader's charges by critic2, 12 runs (54 to 60 atoms): 490 to 1,044 s each on 16 vCPUs (AMD EPYC, Intel Xeon).", "RPBE, BEEF-vdW and r²SCAN+rVV10 single points on a slab in VASP, 6 runs (54 to 60 atoms): 1,892 to 4,675 s each on 16 vCPUs (AMD EPYC).", "rev-vdW-DF2 test for spin in VASP (54 atoms): 1,573 s on 16 vCPUs (AMD EPYC).", "rev-vdW-DF2 test for spin, force constants of a guest, and single point without it in VASP, 6 runs (60 atoms): 2,212 to 4,220 s each on 16 vCPUs (AMD EPYC, Intel Xeon).", "rev-vdW-DF2 search for a saddle in VASP, with the learned potential PET-MAD choosing the steps, 10 runs (60 atoms): 1,194 to 2,039 s each on 16 vCPUs (AMD EPYC, Intel Xeon).", "rev-vdW-DF2 relaxations from a saddle's two sides in VASP, with the learned potential PET-MAD choosing the steps, 2 runs (60 atoms): 1,481 to 2,217 s each on 16 vCPUs (AMD EPYC, Intel Xeon).", "rev-vdW-DF2 relaxation of a molecule, and its single points in four functionals, in VASP (2 atoms): 132 s on 16 vCPUs (AMD EPYC)."]}